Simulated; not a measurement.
{"formula": "Ba2SnRuO6", "space_group": "Fm-3m", "property": "relaxed structure and formation energy", "method": {"name": "r²SCAN", "program": "dft", "known_error": "On oxides and halides in our tests, it missed measured formation enthalpies by 0.07 eV per atom and volumes by 1% on average. Its competing phases and elements may have used any of our builds. Put on one zero, their energies agreed within 0.13 meV per atom in nine of ten, but about one magnetic run in fifty ended in another state."}, "notes": ["A learned potential took the relaxation's first steps, and DFT finished it. No distortion of lower symmetry was looked for, except any that an order of spins or orbitals brings, so the crystal may be unstable against one.", "The values with spin–orbit coupling rest on a further run, with no atom moved and the spins started along c. All the others leave it out.", "The hull is built from a list of measured and predicted phases of these elements, in the same method. Most of those were relaxed by a learned potential and then loosely by DFT, which in a few left the potential's cell as it was.", "In our tests the cohesive energies of 22 transition metals missed by 0.4 eV per atom on average, and a compound carries its elements' errors in proportion.", "Our list of phases has no other structure of this formula, so none was compared.", "Without a U, r²SCAN can turn an insulating oxide or halide with moments into a metal.", "The magnetic orders were compared without spin–orbit coupling, which is strong on Ru, and can change which is lowest.", "r²SCAN can give a metal moments that are too large, or that the real one lacks, and can choose the wrong order."], "caution": "Some of these results are doubtful; see the notes after them.", "values": {"formation_energy_eV_per_atom": -2.193, "energy_above_hull_meV_per_atom": 61, "cohesive_energy_eV_per_atom": 5.26, "band_gap_eV": 0.0, "states_at_fermi_level_per_eV_per_atom": 0.07, "unenhanced_sommerfeld_coefficient_mJ_per_K2_per_mol_of_atoms": 0.16, "density_g_per_cm3": 7.21, "volume_Å3_per_atom": 13.6, "magnetic_order": "antiferromagnetic", "kind_of_order_is_decided_in_this_method": true, "net_moment_μB_per_formula_unit": 0.0, "formation_energy_with_spin_orbit_eV_per_atom": -2.192, "band_gap_with_spin_orbit_eV": 0.0, "states_at_fermi_level_with_spin_orbit_per_eV_per_atom": 0.08, "dimensions_of_bonding": 3, "is_polar": false, "nearest_neighbours_Å": {"Ru–O": 2.02, "Sn–O": 2.06, "Ba–O": 2.89}, "neighbours": {"Ba": "12 O at 2.89 Å [BaO₁₂ cuboctahedron]", "Sn": "6 O at 2.06 Å [SnO₆ octahedron]", "Ru": "6 O at 2.02 Å [RuO₆ octahedron]", "O": "1 Ru at 2.02 Å, 1 Sn at 2.06 Å (Ru–O–Sn 180°) and 4 Ba at 2.89 Å"}, "shortest_distances_of_other_pairs_Å": {"Ba–Sn": 3.54, "Ba–Ru": 3.54}, "lowest_mixture_of_other_formulas": [{"formula": "BaRuO3", "space_group": "P6_3/mmc", "share_of_atoms": 0.5, "formation_energy_eV_per_atom": -2.047, "structure_is_from": "the Materials Project"}, {"formula": "BaSnO3", "space_group": "Pm-3m", "share_of_atoms": 0.5, "formation_energy_eV_per_atom": -2.463, "structure_is_from": "the Materials Project"}], "energy_above_that_mixture_meV_per_atom": 61}, "structure": {"cell": {"a": 8.164}, "sites": [["Ba", "8c", 0.25, 0.25, 0.25], ["Sn", "4a", 0, 0, 0], ["Ru", "4b", 0.5, 0.5, 0.5], ["O", "24e", 0.2525, 0, 0]], "relaxed_in": "r²SCAN", "before_relaxation": {"source": "a calculated one from the Alexandria database", "space_group": "Fm-3m", "cell": {"a": 8.275}, "sites": [["Ba", "8c", 0.25, 0.25, 0.25], ["Sn", "4a", 0, 0, 0], ["Ru", "4b", 0.5, 0.5, 0.5], ["O", "24e", 0.2531, 0, 0]]}}, "notes_on_the_results": {"notes": ["The states at the Fermi level are averaged over about 0.1 eV. Its bands overlap so little that this average may be what gives it most of them, so they and the Sommerfeld coefficient are only rough.", "Through its 12 O, Ba shares faces with 6 Ba, 4 Sn and 4 Ru, and corners with 12 Ba. Through its 6 O, Sn shares faces with 8 Ba, and corners with 6 Ru. Through its 6 O, Ru shares faces with 8 Ba, and corners with 6 Sn.", "The formation energy is relative to bcc Ba, grey Sn, hcp Ru and O₂ molecules.", "In its magnetic order, a distortion strains the crystal by up to 1.2% and shifts atoms by up to 0.04 Å, which is averaged out in the structure that is given. Before that averaging, Ru has 6 O (2 at 1.95 and 4 at 2.05 Å).", "It has no gap, as the valence and conduction bands overlap, by at least 0.06 eV.", "With spin–orbit coupling it has no gap, as the valence and conduction bands overlap by at least 0.06 eV. Without it there is none, as they overlap by at least 0.06 eV. The two overlaps come from different k-points, so a change in them needn't all be the coupling's."]}, "run_times": {"relaxation_and_ground_state": ["The learned potential PET-MAD, first guess at the structure, which DFT may not use (10 atoms): 17 s on 4 vCPUs (AMD EPYC).", "r²SCAN single point, 13 runs: from 7 s (10 atoms, 6×6×6 k-mesh, light settings) to 30 s (20 atoms, 108 k-points, spin-polarised, light settings) on 4 vCPUs, summing to 3.0 min.", "r²SCAN single point, 4 runs (spin-polarised): from 11 s (20 atoms, 360 k-points) to 67 s (40 atoms, 160 k-points) on 16 vCPUs (AMD EPYC), summing to 1.9 min.", "r²SCAN relaxation, 5 runs (spin-polarised): from 8 s (10 atoms, 7×7×7 k-mesh, 5 steps) to 2.9 min (40 atoms, 80 k-points, 9 steps) on 16 vCPUs, summing to 3.7 min.", "r²SCAN single point with band energies, 3 runs (20 atoms, 360 k-points, spin-polarised): from 18 s (bands at 24 k-points) to 42 s (bands at 289 k-points) on 16 vCPUs (AMD EPYC), summing to 85 s.", "r²SCAN single point with density of states (20 atoms, 64 k-points, 512-point k-mesh for the density of states, spin-polarised): 20 s on 16 vCPUs (AMD EPYC).", "r²SCAN+SOC single point with density of states (20 atoms, 64 k-points, 512-point k-mesh for the density of states): 48 s on 16 vCPUs (AMD EPYC).", "r²SCAN+SOC single point with band energies (20 atoms, 64 k-points, bands at 13 k-points): 20 s on 16 vCPUs (AMD EPYC).", "Together these used 2.5 vCPU-hours."]}}